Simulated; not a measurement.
{"formula": "Sc2HfZn6", "space_group": "P6/mmm", "property": "Bader charges", "method": {"name": "r²SCAN, with Bader's analysis of the density", "program": "our DFT code", "known_error": "In our tests on over 100 crystals, our DFT code's and VASP's mean charges of an element differed by 0.01 e in the median, and by about 0.3 e at most, in perchlorates, where our DFT code's match a calculation with all the electrons."}, "notes": ["A Bader charge is not an oxidation state: in a salt it's usually smaller, and in an alloy it also counts how the atoms share the space.", "Our own script averages the atoms' charges, and gives any maximum of the density on a bond between two like atoms of a non-metal or metalloid to those atoms.", "Electrons between the atoms, as in an electride, count as an atom's unless the density has a maximum there.", "The values leave out spin–orbit coupling."], "caution": "The crystal's structure or ground state is in some doubt; see the notes after the results.", "values": {"mean_charges_e": {"Sc": 1.51, "Hf": 1.35, "Zn": -0.73}, "mean_basin_volumes_Å3": {"Sc": 11.8, "Hf": 16.0, "Zn": 18.7}}, "structure": {"cell": {"a": 7.447, "c": 3.158}, "sites": [["Sc", "2c", "1/3", "2/3", 0], ["Hf", "1a", 0, 0, 0], ["Zn", "6k", 0.3326, 0, 0.5]], "relaxed_in": "r²SCAN", "starting_structure": "a calculated one from the Alexandria database"}, "ground_state": {"method": "r²SCAN", "program": "our DFT code", "energy_above_hull_meV_per_atom": 6, "magnetic_order": "ferromagnetic"}, "notes_on_the_results": {"notes": ["The remaining notes are on the crystal's structure and ground state.", "DFT often gives a metal weak moments that the real one lacks, so this one's may not be real."]}, "run_times": {"this_property": ["Our DFT code, r²SCAN single point with Bader charges (9 atoms, 784 k-points, spin-polarised): 1.7 min on 4 vCPUs (AMD EPYC)."]}}